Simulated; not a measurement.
{"formula": "CaFeNiGe2", "space_group": "I-4m2", "property": "Bader charges", "method": {"name": "r²SCAN, with Bader's analysis of the density", "program": "our DFT code", "known_error": "In our tests on over 100 crystals, our DFT code's and VASP's mean charges of an element differed by 0.01 e in the median, and by about 0.3 e at most, in perchlorates, where our DFT code's match a calculation with all the electrons."}, "notes": ["A Bader charge is not an oxidation state: in a salt it's usually smaller, and in an alloy it also counts how the atoms share the space.", "Our own script averages the atoms' charges, and gives any maximum of the density on a bond between two like atoms of a non-metal or metalloid to those atoms.", "Electrons between the atoms, as in an electride, count as an atom's unless the density has a maximum there.", "The remaining notes are on the crystal's structure and ground state.", "r²SCAN puts the magnetic metals Cr, Fe and Co too low in energy beside many of their compounds, so one that has been made can seem unstable, most of all where that element is among its competing phases.", "r²SCAN can give a metal moments that are too large, or that the real one lacks, and can choose the wrong order."], "values": {"mean_charges_e": {"Ca": 1.4, "Fe": 0.22, "Ni": -0.31, "Ge": -0.65}, "mean_basin_volumes_Å3": {"Ca": 13.3, "Fe": 13.9, "Ni": 15.0, "Ge": 21.0}}, "structure": {"cell": {"a": 4.038, "c": 10.342}, "sites": [["Ca", "2a", 0, 0, 0], ["Fe", "2c", 0, 0.5, 0.25], ["Ni", "2d", 0, 0.5, 0.75], ["Ge", "4e", 0, 0, 0.373]], "relaxed_in": "r²SCAN", "starting_structure": "a calculated one from the Alexandria database"}, "ground_state": {"method": "r²SCAN", "program": "our DFT code", "energy_above_hull_meV_per_atom": 46, "magnetic_order": "antiferromagnetic"}, "run_times": {"this_property": ["Our DFT code, r²SCAN single point with Bader charges (10 atoms, 576 k-points, spin-polarised): 25 s on 16 vCPUs (AMD EPYC)."]}}